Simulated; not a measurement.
{"formula": "Hg4OF6", "space_group": "P6_3mc", "property": "phonon spectrum", "method": {"name": "harmonic phonons by finite displacements in r²SCAN", "program": "The DFT code for the forces and phonopy 4.13 for the interpolation, with our own scripts for the force constants and sums", "known_error": "In our tests of r²SCAN on insulators without moments, the highest optical frequency at Γ, without any longitudinal shift, was typically 1.3% from the measured one (91 crystals) and the entropy at 298 K 1.2% (62), with nine in ten within about 6 and 4%, but one soft polar mode was 30% too low."}, "notes": ["The force constants are from frozen waves at 4 distinct wavevectors, on a superlattice that is at least 12 Å across.", "The LO–TO splitting is from Born charges and ε∞ found by perturbation theory with r²SCAN.", "The optical frequencies at Γ are without the shift of the longitudinal modes.", "The sums over the modes are given whether or not the crystal survives to each temperature, and leave out anharmonicity and thermal expansion.", "An instability between the calculated wavevectors could be missed, as could a weak one to a uniform strain.", "The Debye temperature is that of a Debye spectrum with the same mean frequency, and can lie far from the usual one, which rests on the sound waves.", "The dispersion's lines are in the reciprocal axes of the conventional cell, and run from Γ up to the wave that doubles the primitive cell. A point with * is interpolated, which is least sure for the lowest branches, and can make a real mode imaginary. At ζ = 0 the longitudinal modes have their shift for that direction.", "The values leave out spin–orbit coupling.", "The remaining notes are on the crystal's structure and ground state.", "With spin–orbit coupling a gap in r²SCAN is usually too narrow, so it needn't be nearer the real one than the gap without."], "structure": {"cell": {"a": 7.768, "c": 6.041}, "sites": [["Hg", "2b", "1/3", "2/3", 0], ["Hg", "6c", 0.1823, 0.8177, 0.474], ["O", "2b", "1/3", "2/3", 0.349], ["F", "6c", 0.1269, 0.8731, 0.0764], ["F", "6c", 0.4613, 0.5387, 0.7495]], "relaxed_in": "r²SCAN", "starting_structure": "a measured one from the Crystallography Open Database"}, "values": {"has_imaginary_modes": false, "highest_frequency_cm-1": 520, "optical_frequencies_at_gamma_cm-1": [25, 36, 36, 46, 55, 55, 57, 57, 62, 62, 65, 71, 71, 86, 86, 99, 99, 103, 104, 105, 105, 106, 106, 114, 130, 134, 153, 153, 153, 155, 155, 169, 169, 171, 174, 187, 187, 189, 189, 190, 213, 215, 215, 231, 234, 234, 245, 245, 268, 282, 289, 322, 347, 374, 374, 378, 378, 455, 455, 461, 461, 503, 507], "highest_longitudinal_frequency_at_gamma_cm-1": 520, "frequencies_at_zone_boundary_cm-1": {"M": [24, 27, 28, 35, 44, 46, 51, 52, 55, 57, 61, 69, 75, 76, 78, 79, 86, 88, 93, 93, 96, 100, 101, 105, 119, 125, 132, 136, 137, 140, 144, 148, 152, 153, 167, 167, 173, 175, 188, 190, 191, 191, 193, 211, 217, 224, 225, 229, 234, 252, 253, 268, 286, 290, 330, 339, 378, 378, 392, 411, 457, 458, 463, 475, 504, 505], "A": [28, 28, 28, 28, 36, 36, 43, 43, 43, 43, 64, 64, 64, 64, 74, 74, 88, 88, 101, 101, 101, 101, 106, 106, 106, 106, 116, 116, 154, 154, 158, 158, 158, 158, 173, 173, 185, 185, 185, 185, 192, 192, 192, 192, 225, 225, 238, 238, 238, 238, 278, 278, 280, 280, 349, 349, 375, 375, 375, 375, 458, 458, 458, 458, 514, 514], "L": [29, 29, 38, 38, 41, 41, 50, 50, 51, 51, 67, 67, 68, 68, 72, 72, 94, 94, 97, 97, 101, 101, 107, 107, 113, 113, 134, 134, 140, 140, 152, 152, 158, 158, 171, 171, 173, 173, 191, 191, 194, 194, 204, 204, 221, 221, 227, 227, 246, 246, 260, 260, 283, 283, 331, 331, 378, 378, 398, 398, 460, 460, 462, 462, 510, 510]}, "dispersion_cm-1": {"(ζ, 0, 0)": {"ζ = 0": [0, 0, 0, 25, 36, 36, 46, 55, 57, 57, 58, 62, 64, 65, 71, 71, 86, 96, 99, 99, 103, 104, 105, 105, 106, 109, 114, 130, 134, 153, 153, 153, 155, 164, 169, 171, 171, 174, 187, 187, 189, 190, 213, 215, 215, 223, 231, 234, 234, 245, 268, 278, 282, 289, 322, 347, 374, 374, 378, 413, 455, 455, 461, 475, 503, 507], "ζ = 1/4*": [15, 16, 29, 37, 38, 43, 49, 53, 54, 56, 59, 65, 65, 71, 72, 79, 82, 94, 95, 96, 99, 101, 103, 105, 116, 119, 121, 134, 135, 140, 149, 155, 156, 161, 167, 171, 172, 178, 180, 188, 191, 191, 200, 214, 220, 226, 230, 233, 233, 238, 270, 274, 280, 289, 326, 343, 376, 379, 383, 412, 456, 456, 462, 475, 503, 506], "ζ = 1/2": [24, 27, 28, 35, 44, 46, 51, 52, 55, 57, 61, 69, 75, 76, 78, 79, 86, 88, 93, 93, 96, 100, 101, 105, 119, 125, 132, 136, 137, 140, 144, 148, 152, 153, 167, 167, 173, 175, 188, 190, 191, 191, 193, 211, 217, 224, 225, 229, 234, 252, 253, 268, 286, 290, 330, 339, 378, 378, 392, 411, 457, 458, 463, 475, 504, 505]}, "(ζ, ζ, 0)": {"ζ = 0": [0, 0, 0, 25, 36, 36, 46, 55, 57, 57, 58, 62, 64, 65, 71, 71, 86, 96, 99, 99, 103, 104, 105, 105, 106, 109, 114, 130, 134, 153, 153, 153, 155, 164, 169, 171, 171, 174, 187, 187, 189, 190, 213, 215, 215, 223, 231, 234, 234, 245, 268, 278, 282, 289, 322, 347, 374, 374, 378, 413, 455, 455, 461, 475, 503, 507], "ζ = 1/3*": [30, 30, 36, 38, 41, 41, 45, 56, 57, 57, 71, 71, 74, 75, 75, 78, 86, 86, 95, 95, 99, 99, 101, 104, 123, 123, 133, 133, 137, 145, 145, 148, 149, 149, 167, 168, 168, 168, 191, 191, 192, 195, 203, 203, 221, 222, 222, 223, 238, 253, 253, 262, 288, 291, 334, 334, 379, 379, 402, 402, 457, 461, 461, 475, 505, 505], "ζ = 1/2": [24, 27, 28, 35, 44, 46, 51, 52, 55, 57, 61, 69, 75, 76, 78, 79, 86, 88, 93, 93, 96, 100, 101, 105, 119, 125, 132, 136, 137, 140, 144, 148, 152, 153, 167, 167, 173, 175, 188, 190, 191, 191, 193, 211, 217, 224, 225, 229, 234, 252, 253, 268, 286, 290, 330, 339, 378, 378, 392, 411, 457, 458, 463, 475, 504, 505]}, "(0, 0, ζ)": {"ζ = 0": [0, 0, 0, 25, 36, 36, 46, 55, 55, 57, 57, 62, 62, 65, 71, 71, 86, 86, 99, 99, 103, 105, 105, 106, 106, 110, 114, 130, 141, 153, 153, 153, 155, 155, 169, 169, 171, 180, 187, 187, 189, 189, 213, 215, 215, 215, 234, 234, 245, 245, 268, 278, 282, 289, 347, 351, 374, 374, 378, 378, 455, 455, 461, 461, 507, 520], "ζ = 1/4*": [16, 16, 29, 36, 36, 43, 47, 47, 47, 52, 52, 63, 63, 65, 66, 66, 96, 96, 98, 100, 100, 104, 104, 107, 107, 107, 109, 126, 148, 154, 155, 155, 159, 159, 169, 172, 172, 178, 187, 187, 190, 190, 207, 207, 220, 220, 236, 236, 242, 242, 272, 277, 281, 287, 347, 351, 374, 374, 377, 377, 456, 456, 460, 460, 509, 518], "ζ = 1/2": [28, 28, 28, 28, 36, 36, 43, 43, 43, 43, 64, 64, 64, 64, 74, 74, 88, 88, 101, 101, 101, 101, 106, 106, 106, 106, 116, 116, 154, 154, 158, 158, 158, 158, 173, 173, 185, 185, 185, 185, 192, 192, 192, 192, 225, 225, 238, 238, 238, 238, 278, 278, 280, 280, 349, 349, 375, 375, 375, 375, 458, 458, 458, 458, 514, 514]}}, "density_of_states": {"bin_width_cm-1": 40, "percent_of_modes": [7, 17, 15, 11, 14, 10, 5, 3, 3, 5, 1, 6, 3]}, "mean_frequency_cm-1": 188, "mean_frequency_by_element_cm-1": {"Hg": 86, "O": 445, "F": 214}, "debye_temperature_of_the_mean_frequency_K": 361, "widest_gap_cm-1": 42, "branch_groups": [{"branches": 54, "range_cm-1": [0, 291], "kinetic_energy_percent": {"F": 55, "Hg": 43}}, {"branches": 2, "range_cm-1": [322, 351], "kinetic_energy_percent": {"F": 92}}, {"branches": 4, "range_cm-1": [374, 413], "kinetic_energy_percent": {"F": 95}}, {"branches": 4, "range_cm-1": [455, 475], "kinetic_energy_percent": {"O": 88}}, {"branches": 2, "range_cm-1": [503, 520], "kinetic_energy_percent": {"O": 93}}], "zero_point_energy_meV_per_atom": 35.0, "vibrational_free_energy_meV_per_atom": {"50 K": 34, "100 K": 29, "200 K": 7, "298 K": -24, "600 K": -163, "1000 K": -406}, "vibrational_entropy_J_per_K_mol_atoms": {"50 K": 5.8, "100 K": 14.0, "200 K": 26.6, "298 K": 35.3, "600 K": 51.8, "1000 K": 64.4}, "isochoric_heat_capacity_J_per_K_mol_atoms": {"50 K": 8.5, "100 K": 15.1, "200 K": 20.7, "298 K": 22.7, "600 K": 24.3, "1000 K": 24.7}, "isochoric_specific_heat_at_298_K_J_per_g_K": 0.268, "mean_on_site_force_constant_N_per_m": {"Hg": 138, "O": 197, "F": 61}, "rms_displacement_along_one_axis_at_298_K_Å": {"Hg": 0.118, "O": 0.101, "F": 0.144}, "rms_displacement_along_one_axis_at_0_K_Å": {"Hg": 0.038, "O": 0.055, "F": 0.072}, "rms_displacement_by_axis_at_298_K_Å": {"Hg": {"c": 0.111, "perpendicular to c": 0.122}, "O": {"c": 0.098, "perpendicular to c": 0.102}, "F": {"c": 0.146, "perpendicular to c": 0.142}}}, "ground_state": {"method": "r²SCAN", "program": "dft", "energy_above_hull_meV_per_atom": 0, "magnetic_order": "none"}, "notes_on_the_results": {"notes": ["The zone's boundary is listed only where a wave doubles the cell. The softest mode there has 91% of its kinetic energy on Hg, and moves the atoms mostly perpendicular to c. Hg moves furthest.", "The remaining notes are on the crystal's structure and ground state.", "At its size, the gap in r²SCAN is typically 20 to 40% too narrow, by our tests, and can be under half the real one."]}, "run_times": {"this_property": ["r²SCAN single point (22 atoms, 288 k-points): 1.9 min on 4 vCPUs (Intel Xeon).", "r²SCAN single point, 62 runs: from 41 s (22 atoms, 288 k-points) to 5.2 min (44 atoms, 144 k-points) on 16 vCPUs, summing to 3.2 h.", "r²SCAN DFPT permittivity and Born charges with their ground state (22 atoms, 150 k-points, further k-points of its own for the field's response): 3.7 min on 16 vCPUs (Intel Xeon).", "phonopy, phonon spectrum and thermal properties from given force constants (22 atoms): 6 s on 4 vCPUs (Intel Xeon).", "phonopy, phonon density of states from given force constants (22 atoms): 2 s on 4 vCPUs (Intel Xeon).", "phonopy, phonon dispersion from given force constants (22 atoms): 2 s on 4 vCPUs (Intel Xeon).", "Together these used 53 vCPU-hours."]}}